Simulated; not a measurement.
{"formula": "Cd2Si2AsP3", "space_group": "C2", "property": "point defect", "of": {"defect": "Cr on Cd's site"}, "method": {"name": "r²SCAN supercell at one k-point, searched from several starting structures in PBEsol, corrected for its size, and set against HSE06's band edges", "program": "VASP 6.6.1, with our DFT code for the band edges and the permittivity, and pydefect 0.10.1 for the correction", "known_error": "Twenty-nine levels of Ti to Cu, nearly all in tetrahedral semiconductors, were 0.2 eV from measured ones on average, but both in gaps of over 3.5 eV were 0.8 too high; formation energies were 0.5 eV off for Schottky and Frenkel pairs, nearly all in halides, and a like calculation of neutral oxygen vacancies was 0.8 eV off."}, "notes": ["Charges from +4 to −2 were calculated, in a supercell of 48 atoms whose images lie 10.5 Å apart. There, at one mean-value k-point, away from Γ, VASP relaxed 38 defect structures with PBEsol, and then, with r²SCAN, the best at each charge that the defect held. A relaxation stops, often at its first step in the second functional, once it is predicted to gain under 4 meV more in the first or 8 meV in the second, and that gain is counted. One that runs out of steps may have up to 50 meV left. The size correction (after Kumagai and Oba) uses a static permittivity of 12.1 to 12.8 by axis.", "Where Cr has a partly filled d or f shell, its levels are less sure, since r²SCAN misplaces such a shell.", "Only the nearest neighbours are listed, so longer bonds may be left out.", "The remaining notes are on the crystal's structure and ground state.", "The gap in r²SCAN is typically 20 to 30% too narrow, by our tests."], "caution": "Some of these results are doubtful; see the notes after them.", "structure": {"cell": {"a": 12.007, "b": 5.73, "c": 5.77, "beta": 118.15}, "sites": [["Cd", "4c", 0.1289, 0, 0.8713], ["Si", "4c", 0.1271, 0.4871, 0.3822], ["As", "2a", 0, 0.7016, 0], ["P", "2b", 0, 0.2861, 0.5], ["P", "4c", 0.2497, 0.2394, 0.2969]], "relaxed_in": "r²SCAN", "starting_structure": "a calculated one from the Open Quantum Materials Database"}, "values": {"host_band_gap_eV": 1.91, "stable_charges": [1, 0, -1], "transition_levels": [{"charges": "+1/0", "above_valence_band_eV": 0.34, "below_conduction_band_eV": 1.56}, {"charges": "0/-1", "above_valence_band_eV": 1.47, "below_conduction_band_eV": 0.44}], "formation_energy_with_fermi_level_at_valence_band_top_eV": {"+2": 0.65, "+1": 0.47, "0": 0.82, "-1": 2.28}, "formation_energy_with_fermi_level_in_mid_gap_eV": 0.82, "growth_for_these_energies": {"favours_the_defect": "most", "chemical_potentials_from_elements_at_0_K_eV": {"Cr": -0.75, "Cd": -0.34}, "in_equilibrium_with": ["solid CdSiAs₂ from the Materials Project", "solid CdSiP₂ from the Materials Project", "solid SiAs (structure by analogy)", "solid CrP from the Materials Project"]}, "unpaired_electrons": {"+1": 3, "0": 4, "-1": 5}, "capture_of_a_carrier": {"charge_before": -1, "captures": "hole", "zero_phonon_line_eV": 1.47, "relaxation_energy_eV": 0.11, "mean_phonon_energy_meV": null, "huang_rhys_factor": null, "classical_barrier_to_nonradiative_capture_eV": null, "emission_peak_if_radiative_eV": 1.35, "emission_width_at_300_K_eV": 0.18}}, "ground_state": {"method": "r²SCAN", "program": "our DFT code", "energy_above_hull_meV_per_atom": 3, "magnetic_order": "none"}, "notes_on_the_results": {"notes": ["Aligned by the mean electrostatic potential, HSE06's valence-band top lies 0.27 eV below r²SCAN's, and its conduction-band bottom 0.10 eV above r²SCAN's, whose gap is 1.53 eV with the supercell's settings. Unless it is said below, a deep level stays put while those edges move, so its depth changes by that edge's shift.", "At a charge of +1, with three unpaired electrons and 86% of the atoms' spin on one Cr, it has 3 P at 2.41 to 2.45 Å and 1 As at 2.55 Å, where Cd had 3 P at 2.57 Å and 1 As at 2.64 Å. At a charge of 0, with four unpaired electrons and 92% of the atoms' spin on one Cr, it has 3 P at 2.46 Å and 1 As at 2.55 Å, where Cd had 3 P at 2.57 Å and 1 As at 2.64 Å. At a charge of −1, with five unpaired electrons and 91% of the atoms' spin on one Cr, it has 3 P at 2.46 Å and 1 As at 2.57 Å, where Cd had 3 P at 2.57 Å and 1 As at 2.64 Å.", "These energies put the crystal 3 meV per atom above its competing phases of other formulas, which is within the functional's error, so it is taken as level with them, which narrows the chemical potentials' range or fixes them.", "At a charge of −1 the defect can capture a hole from the valence-band top, which frees 1.47 eV. The atoms then move, by 1.5 amu^½ Å in mass-weighted distance, and give 0.11 eV to phonons, so the emission peaks at 1.35 eV. Of that relaxation, 0.04 eV is the correction for the cell's size, mostly for the ions' polarisation beyond it. The motion and its forces are only those within the cell. They relax too little within the cell for the phonons' energy to be told from noise, but by a classical estimate the band is 0.18 eV wide at half its height at 300 K. As it came, that energy is 34 meV, for a Huang–Rhys factor of 3.2, which is only for information. The two states' parabolas cross 4.2 eV up, which is the classical barrier to capture without light. Any error in HSE06's gap passes into these energies. This isn't the light of a transition within Cr's own d or f shells, which wasn't calculated. With so little relaxation the barrier can't be told from noise either. In our tests in GaN, this method's emission peaks were 0.15 to 0.9 eV too low.", "With the Fermi level at the valence-band top, the formation energy is 3.02 eV at a charge of +4. By these runs that charge is never stable, and in a larger cell the defect may not keep it."]}, "run_times": {"this_property": ["Our DFT code, r²SCAN single point (8 atoms, 60 k-points): 8 s on 4 vCPUs (AMD EPYC).", "Our DFT code, HSE06 single point with band energies (8 atoms, 60 k-points, bands at 5 k-points): 96 s on 16 vCPUs (AMD EPYC).", "Our DFT code, r²SCAN single point with band energies (8 atoms, 5×5×5 k-mesh, bands at 4 k-points): 11 s on 4 vCPUs (AMD EPYC).", "Our DFT code, r²SCAN DFPT Γ-point phonons, permittivity and Born charges with their ground state (8 atoms, 96 k-points, further k-points of its own for the field's response): 45 s on 16 vCPUs (AMD EPYC).", "pydefect, finite-size charge corrections, 38 runs: 2 to 3 s each on 4 vCPUs, summing to 86 s.", "Its runs, timed or not, include those on the perfect crystal, and any on an element, but not those behind its hull of competing phases."]}}